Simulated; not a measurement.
{"formula": "LiIn2S3I", "space_group": "Cm", "property": "relaxed structure and formation energy", "method": {"name": "r²SCAN+rVV10", "program": "dft"}, "notes": ["A learned potential took the relaxation's first steps, and DFT finished it. No distortion of lower symmetry was looked for, except any that an order of spins or orbitals brings, so the crystal may be unstable against one.", "The values with spin–orbit coupling rest on a further run, with no atom moved. All the others leave it out.", "The hull is built from a list of measured and predicted phases of these elements, in the same method. Most of those were relaxed by a learned potential and then loosely by DFT, which in a few left the potential's cell as it was.", "A label such as In1 counts that element's sites, in the structure's order.", "Our list of phases has no other structure of this formula, so none was compared.", "The gap in r²SCAN+rVV10 is typically 20 to 30% too narrow, by our tests."], "values": {"formation_energy_eV_per_atom": -0.908, "energy_above_hull_meV_per_atom": 47, "cohesive_energy_eV_per_atom": 3.42, "band_gap_eV": 1.7, "gap_is_direct": true, "least_direct_gap_eV": 1.7, "density_g_per_cm3": 4.07, "volume_Å3_per_atom": 26.78, "magnetic_order": "none", "formation_energy_with_spin_orbit_eV_per_atom": -0.906, "band_gap_with_spin_orbit_eV": 1.61, "least_direct_gap_with_spin_orbit_eV": 1.61, "dimensions_of_bonding": 3, "is_polar": true, "nearest_neighbours_Å": {"Li–S": 2.43, "In–S": 2.44, "In–I": 2.72}, "neighbours": {"Li": "3 S (1 at 2.43 and 2 at 2.44 Å) and 1 I at 2.74 Å [LiS₃I tetrahedron, angles 104 to 115°]", "In1": "3 S (1 at 2.45 and 2 at 2.50 Å) and 1 I at 2.72 Å [InS₃I tetrahedron, angles 104 to 112°]", "In2": "4 S (2 at 2.44, 1 at 2.49 and 1 at 2.54 Å) [InS₄ tetrahedron]", "S1": "2 Li at 2.44 Å and 2 In at 2.45 and 2.49 Å", "S2": "3 In (2 at 2.50 and 1 at 2.54 Å)", "S3": "1 Li at 2.43 Å and 2 In at 2.44 Å", "I": "1 In at 2.72 Å and 1 Li at 2.74 Å"}, "shortest_distances_of_other_pairs_Å": {"In–In": 3.92, "Li–In": 3.92, "Li–Li": 3.98}, "lowest_mixture_of_other_formulas": [{"formula": "LiIn5S8", "space_group": "F-43m", "share_of_atoms": 0.75, "formation_energy_eV_per_atom": -0.891, "structure_is_from": "OQMD"}, {"formula": "LiI", "space_group": "Fm-3m", "share_of_atoms": 0.143, "formation_energy_eV_per_atom": -1.365, "structure_is_from": "the Materials Project"}, {"formula": "LiInI4", "space_group": "P2_1/c", "share_of_atoms": 0.107, "formation_energy_eV_per_atom": -0.865, "structure_is_from": "the Materials Project"}], "energy_above_that_mixture_meV_per_atom": 47}, "structure": {"cell": {"a": 13.418, "b": 3.979, "c": 7.119, "beta": 99.52}, "sites": [["Li", "2a", 0, 0, 0], ["In", "2a", 0.2673, 0, 0.7323], ["In", "2a", 0.5106, 0, 0.4942], ["S", "2a", 0.4524, 0, 0.8083], ["S", "2a", 0.7025, 0, 0.5371], ["S", "2a", 0.9495, 0, 0.3118], ["I", "2a", 0.2068, 0, 0.0783]], "relaxed_in": "r²SCAN+rVV10", "before_relaxation": {"source": "a calculated one, made by putting other elements into a structure from the Materials Project or the Crystallography Open Database and relaxing it with the learned potential PET-OMat", "space_group": "Cm", "cell": {"a": 13.658, "b": 4.025, "c": 7.324, "beta": 98.6}, "sites": [["Li", "2a", 0, 0, 0], ["In", "2a", 0.2702, 0, 0.7329], ["In", "2a", 0.5161, 0, 0.5012], ["S", "2a", 0.4535, 0, 0.8077], ["S", "2a", 0.7066, 0, 0.5428], ["S", "2a", 0.9601, 0, 0.3197], ["I", "2a", 0.2065, 0, 0.0704]]}}, "notes_on_the_results": {"notes": ["Through its 3 S and 1 I, Li shares corners with 2 Li (Li–S–Li 109°) and 7 In. Through its 3 S and 1 I, In1 shares corners with 3 Li and 5 In (In–S–In 105 to 109°). Through its 4 S, In2 shares corners with 4 Li and 5 In (In–S–In 105 to 109°).", "The formation energy is relative to bcc Li, fcc In, orthorhombic S₈ and solid I₂.", "No moments survive from a start with parallel spins.", "The band gap is direct, at Γ. The valence bands are as high at the zone-boundary point k = (1, 0, 0), to within 0.01 eV. Here k is in the reciprocal axes of the conventional cell."], "on_the_method": {"known_error": "On compounds with a large volume per atom in our tests, it missed measured formation enthalpies by 0.06 eV per atom and volumes by 1.7% on average. Its competing phases and elements may have used any of our builds. Put on one zero, their energies agreed within 0.13 meV per atom in nine of ten, but about one magnetic run in fifty ended in another state."}}, "run_times": {"relaxation_and_ground_state": ["r²SCAN+rVV10 single point, 3 runs (7 atoms): from 10 s (36 k-points) to 26 s (60 k-points, spin-polarised) on 4 vCPUs (Intel Xeon), summing to 59 s.", "r²SCAN+rVV10 relaxation (7 atoms, 60 k-points, 6 steps): 21 s on 4 vCPUs (Intel Xeon).", "r²SCAN+rVV10 single point with band energies (7 atoms, 60 k-points, bands at 109 k-points): 8 s on 16 vCPUs (Intel Xeon).", "r²SCAN+rVV10 single point with band energies, 2 runs (7 atoms, 60 k-points): 12 s (bands at 21 k-points) and 15 s (bands at 10 k-points) on 4 vCPUs (Intel Xeon).", "r²SCAN+rVV10+SOC single point with band energies (7 atoms, 36 k-points, bands at 10 k-points): 14 s on 16 vCPUs (Intel Xeon).", "Together these used 13 vCPU-minutes."]}}